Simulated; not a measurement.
{"molecule": "AsOI2", "what": "The cross section and rate for the ionisation of diiodooxoarsenic by electrons, with its polarisability, in the gas", "formula": "AsI2O", "about": "Each species is calculated as one molecule in vacuum, in its lowest form found. Molecules are chosen to fill series, and some have never been made.", "series": ["The ions of MOI2, in the gas", "The ions of As(O)X2, in the gas", "The ions of AsOIₙ, in the gas"], "method": {"structure": "The lowest form found of the neutral, a doublet, from starts that the learned potential OrbMol-v2 proposed. It was relaxed in ωB97X-D3(BJ), in PySCF.", "cross_section": "The binary-encounter-Bethe (BEB) model of Kim and Rudd (Phys. Rev. A 50, 3954), a formula with no fitted constant, on the binding and kinetic energies of Hartree–Fock orbitals from PySCF 2.15.1. Those are in def2-TZVP. The level with the largest share (79%) of the orbital that ωB97X-D3(BJ)'s ion lacks is moved to ωB97M-V's vertical ionisation energy, as is any that lies above that, and the others keep Hartree–Fock's energies, which are often too deep. The rates depend strongly on those levels, so they're rougher than the peak. It's the total over all the ions that a collision gives, but leaves out excitation followed by autoionisation. Orbitals of like energies are listed together. Atoms beyond Ne have that basis uncontracted, and SBKJC core potentials, after Huo and Kim (Chem. Phys. Lett. 319, 576). Ionisation from those cores is left out.", "on_G₀W₀'s_levels": "The same sum, on ωB97X-D3(BJ)'s orbitals in that basis, with their binding energies from PySCF's G₀W₀ (density-fitted, by analytic continuation), and with no level moved. Each estimates a band of the photoelectron spectrum, without spin–orbit coupling, though beyond about 20 eV a real band often breaks up into satellites. Levels that DFT puts deeper than 40 eV only keep DFT's energies, and are marked so. A level's make-up is Löwdin's, in the free atoms' orbitals. Each spin has levels of its own, which only roughly stand for the ion's multiplets.", "dipole_and_polarisability": "ωB97M-V without its VV10 term, in PySCF, with all electrons in x2c-TZVPPall and diffuse functions. The polarisability is the electronic part alone, from the dipole in small static fields."}, "checks_against_measurements": ["On 13 measured peak cross sections of main-group molecules (etchants, CO2 and halides of Si, Ga, Ge and Sn), BEB on Hartree–Fock's levels is off by a mean of 1.54 Å² (20.6%), and it misses the limits that were set beforehand (20% in values, 50% in their differences, and 85% of those with the right sign). Its mean signed error is -9.8%, and its largest is 3.71 Å². Its differences between related molecules are 38% off, and 10 of the 11 that are clearly not zero have the right sign. On those 13, BEB on G₀W₀'s levels is off by 22.7%, and misses the limits too. On 7 more (alcohols, oxides of nitrogen and C2H2), which are too few to judge, the two are off by 12.5% and 20.6%, or 16.1% and 19.5% with a rough value for SiMe4.", "The rates, and the cross sections away from the peak, aren't checked.", "On 240 measured photoelectron bands up to 20 eV, of 50 small closed-shell molecules with no metal (matched in order), G₀W₀ is off by a mean of 0.24 eV (1.6%) and at most 1.0 eV, which passes the limit of 3% that was set beforehand. On 58 measured first bands of closed shells, many with heavy atoms, G₀W₀ is off by a mean of 0.15 eV (1.3%) and at most 0.5 eV, which passes the limit of 3% that was set beforehand. Radicals' aren't checked.", "On 16 measured polarisabilities (of hydrides, halides, three metallocenes and OsO4), ωB97M-V is off by a mean of 0.31 Å³ (3.6%), which passes the limit of 6% that was set beforehand, as do its trends. It had no case like this one, so this counts as unchecked."], "vertical_ionisation_energy_eV": {"ωB97M-V": 9.31, "PBE0-D3(BJ)": 9.25, "r²SCAN-D4": 9.19, "B2GP-PLYP-D3(BJ)": 8.95, "CCSD(T)": 8.96}, "Hartree–Fock_orbitals_[binding_eV,kinetic_eV,electrons]": [[9.7, 18.1, 1, "moved to the ionisation energy"], [10.2, 19.1, 1], [10.4, 14.1, 2], [10.8, 13.9, 2], [11.2, 13.8, 2], [11.9, 25.5, 1], [12.0, 14.3, 1], [12.6, 15.1, 1], [12.8, 22.0, 1], [15.2, 39.5, 1], [15.8, 46.1, 1], [16.3, 41.5, 1], [16.5, 52.4, 1], [18.2, 57.6, 1], [20.4, 30.1, 1], [21.2, 32.5, 1], [24.8, 10.4, 2], [26.1, 12.2, 2], [35.2, 66.1, 1], [38.3, 74.9, 1], [561.4, 794.6, 2]], "BEB_cross_section_Å²": {"10 eV": 0.0737, "12 eV": 1.07, "15 eV": 3.57, "20 eV": 7.09, "30 eV": 11.3, "50 eV": 14.0, "70 eV": 14.0, "100 eV": 13.1, "200 eV": 9.8, "500 eV": 5.51, "1000 eV": 3.28}, "its_peak": {"eV": 60, "Å²": 14.1}, "BEB_rate_coefficient_for_Maxwellian_electrons_m³_per_s": {"kT = 2 eV": {"value": 5.7e-16, "with_the_methods'_highest_and_lowest_ionisation_energies": [5.7e-16, 6e-16]}, "kT = 3 eV": {"value": 4.4e-15, "with_the_methods'_highest_and_lowest_ionisation_energies": [4.4e-15, 4.5e-15]}, "kT = 5 eV": {"value": 2.6e-14, "with_the_methods'_highest_and_lowest_ionisation_energies": [2.6e-14, 2.6e-14]}, "kT = 10 eV": {"value": 1.2e-13, "with_the_methods'_highest_and_lowest_ionisation_energies": [1.2e-13, 1.2e-13]}}, "on_G₀W₀'s_levels": {"G₀W₀_levels_[binding_eV,kinetic_eV,electrons,make-up]": [[9.5, 24.7, 1, "55% I 5p"], [10.1, 15.1, 2, "98% I 5p"], [10.3, 18.6, 2, "91% I 5p"], [10.3, 25.1, 1, "72% I 5p, 25% O 2p"], [10.7, 20.0, 1, "86% I 5p"], [10.7, 36.7, 1, "48% I 5p, 47% O 2p"], [10.8, 15.9, 1, "92% I 5p"], [11.1, 20.8, 1, "78% I 5p"], [11.2, 38.6, 1, "50% O 2p, 47% I 5p"], [12.4, 28.0, 1, "37% O 2p, 37% As 4p"], [13.2, 41.6, 2, "54% O 2p, 22% As 4p"], [13.4, 28.4, 1, "34% O 2p, 31% As 4p"], [13.7, 26.6, 1, "34% I 5p, 30% O 2p"], [13.8, 44.0, 1, "56% O 2p"], [18.0, 25.8, 1, "36% As 4s, 25% I 5s"], [18.5, 24.5, 1, "39% As 4s, 26% I 5s"], [21.7, 10.6, 2, "90% I 5s"], [22.6, 13.4, 2, "68% I 5s"], [29.2, 65.1, 1, "69% O 2s"], [30.1, 67.7, 1, "71% O 2s"], [523.5, 793.9, 2, "100% O 1s", "DFT's"]], "BEB_cross_section_Å²": {"10 eV": 0.043, "12 eV": 1.33, "15 eV": 4.02, "20 eV": 7.84, "30 eV": 12.5, "50 eV": 15.4, "70 eV": 15.6, "100 eV": 14.5, "200 eV": 10.9, "500 eV": 6.11, "1000 eV": 3.63}, "its_peak": {"eV": 60, "Å²": 15.7}, "BEB_rate_coefficient_for_Maxwellian_electrons_m³_per_s": {"kT = 2 eV": 6.4e-16, "kT = 3 eV": 4.9e-15, "kT = 5 eV": 2.9e-14, "kT = 10 eV": 1.3e-13}, "agreement": "Its first level, at 9.50 eV, is within 1% of ωB97M-V's vertical ionisation energy without its spin–orbit shift. Its peak is 11% above that on Hartree–Fock's levels, and its rate at kT = 3 eV is 13% above theirs."}, "in_ωB97M-V": {"dipole_moment_D": 2.47, "mean_polarisability_Å³": 17.0}, "atoms_in_ωB97X-D3(BJ)_Å": "As 0.000 0.000 0.000; O 1.324 0.797 0.492; I -1.245 1.273 -1.782; I 0.586 -2.199 -1.080", "run_times": ["ωB97X-D3(BJ) relaxations of a neutral species, with its vibrations, and its single points in four functionals and with spin–orbit coupling, and its ions at that structure, its Hartree–Fock orbitals and its dipole in small fields, in PySCF (4 atoms): 508 s on 8 vCPUs (AMD EPYC).", "ωB97X-D3(BJ) single points of a neutral and its cation, with the neutral's Hartree–Fock orbitals and G0W0 levels, in PySCF (4 atoms): 119 s on 4 vCPUs (AMD EPYC)."]}